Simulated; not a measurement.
{"formula": "C18H10Cl2N2", "space_group": "P2_1/c", "property": "effective masses", "method": {"name": "r²SCAN+rVV10 without spin–orbit coupling or phonons, as the bare bands' conductivity masses, averaged over each edge's carriers at 300 K", "program": "The DFT code and BoltzTraP2 26.3.1"}, "notes": ["A carrier's mass is the harmonic mean over directions.", "The distance to the next band is the least at one k-point, among the states within 0.1 eV of the edge.", "A density-of-states mass gives the effective density of states at 300 K, and can lie under the conductivity mass where a band isn't parabolic.", "Values are capped at 50 mₑ. A heavier mass is only rough, and the interpolation's noise can make it far too light.", "Coordinates of k are in the reciprocal axes of the conventional cell.", "The remaining notes are on the crystal's structure and ground state.", "In a crystal of molecules, the gap in r²SCAN+rVV10 was typically 35 to 45% narrower than by G₀W₀ in our tests."], "caution": "Some of these results are doubtful; see the notes after them.", "structure": {"cell": {"a": 14.649, "b": 5.768, "c": 7.663, "beta": 100.07}, "sites": [["C", "4e", 0.04, 0.2201, 0.463], ["C", "4e", 0.0503, 0.6594, 0.1105], ["C", "4e", 0.0907, 0.0574, 0.5753], ["C", "4e", 0.1846, 0.0542, 0.6709], ["C", "4e", 0.197, 0.6618, 0.2602], ["C", "4e", 0.2583, 0.2104, 0.6837], ["C", "4e", 0.2815, 0.7238, 0.3626], ["C", "4e", 0.3422, 0.1449, 0.7851], ["C", "4e", 0.3544, 0.5684, 0.3733], ["H", "4e", 0.0697, 0.1147, 0.9352], ["H", "4e", 0.1037, 0.5598, 0.7769], ["H", "4e", 0.2514, 0.1245, 0.115], ["H", "4e", 0.2913, 0.611, 0.9304], ["H", "4e", 0.4212, 0.6121, 0.4506], ["N", "4e", 0.116, 0.7125, 0.7207], ["Cl", "4e", 0.4361, 0.1664, 0.3057]], "relaxed_in": "r²SCAN+rVV10", "starting_structure": "a measured one from the Crystallography Open Database"}, "values": {"electron_mass_mₑ": 4.6, "electron_masses_by_direction_mₑ": {"along b": 1.7, "along c": 22, "normal to the bc plane": "over 50"}, "electron_density_of_states_mass_mₑ": 9.2, "effective_density_of_conduction_states_at_300_K_per_cm3": 7e+20, "conduction_bottom_at": "near k = (0, 0.43, 0)", "distance_to_the_next_conduction_band_eV": 0.0, "hole_mass_mₑ": 7.4, "hole_masses_by_direction_mₑ": {"normal to the ab plane": 5.8, "along b": 7.0, "along a": 11}, "hole_density_of_states_mass_mₑ": 5.1, "effective_density_of_valence_states_at_300_K_per_cm3": 2.9e+20, "valence_top_at": "zone-boundary point k = (0.5, 0, 0)", "distance_to_the_next_valence_band_eV": 0.0}, "ground_state": {"method": "r²SCAN+rVV10", "program": "dft", "energy_above_hull_meV_per_atom": 255, "magnetic_order": "none"}, "notes_on_the_results": {"notes": ["Electrons, whose edge lies at a point near k = (0, 0.43, 0): 1.68 mₑ along b, 21.7 along c and 130 normal to the bc plane, with a harmonic mean of 4.63. Their density-of-states mass, with all bands and valleys, is 9.23 mₑ. At the edge's own wavevector, the next band lies 0.10 eV higher. Among the states within 0.1 eV of the edge, that vertical distance falls to zero.", "A check of the slopes at some points suggests that the interpolation makes the electrons about 9% too light."], "on_the_method": {"known_error": "We have no test on crystals of molecules or on bands as narrow as its electrons' and holes', whose masses depend strongly on the functional, and whose real carriers often hop as small polarons."}}, "run_times": {"this_property": ["r²SCAN+rVV10 single point with band energies, 7 runs (64 atoms, 18 k-points): from 10 s (bands at 1 k-point) to 2.1 min (bands at 249 k-points) on 16 vCPUs (Intel Xeon), summing to 9.0 min.", "BoltzTraP2, band interpolation and Boltzmann transport (64 atoms, 4 bands, 731 irreducible k-points): 25 s on 4 vCPUs (AMD EPYC).", "Together these used 2.4 vCPU-hours."]}}